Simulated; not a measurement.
{"formula": "Cu2SnTe3", "space_group": "Imm2", "property": "core-level shift in X-ray photoemission", "of": {"line": "Te 3d", "reference": "NiTe₂, in space group 164"}, "method": {"name": "r²SCAN without spin–orbit coupling, with a core electron lifted to the Fermi level on one atom in a supercell of 48 atoms, and the valence electrons relaxed (ΔSCF). Our own script subtracts the reference crystal's result", "program": "VASP 6.6.1", "known_error": "In our tests on 43 lines of metals it missed the measured shifts by 0.3 eV on average, and Pd's and Pt's in intermetallics were about 0.6 too high."}, "notes": ["The sites of Te are numbered as the structure lists them, and a value without a site is the mean over its atoms.", "A positive shift is a higher binding energy than the reference's. The initial-state part is from the level's depth in the ground state, and the screening part is positive where the hole is screened less well than in the reference. Satellites, vibrations and surfaces are left out.", "The level's depth is from the crystal's own cell, and the screening part from two runs of the supercell with the same settings, with the hole and without. There the hole's atom is a species of its own, and the others may have softer PAW files.", "The reference was calculated at its measured structure.", "The remaining notes are on the crystal's structure and ground state.", "r²SCAN+rVV10 puts Cu's and Ag's filled d levels too high, so such a compound's gap is typically 0.6 to 1.1 eV too narrow, and can close."], "values": {"binding_energy_from_the_fermi_level_eV": 573.05, "binding_energy_shift_eV": 0.43, "initial_state_part_eV": -0.09, "screening_part_eV": 0.52, "binding_energy_from_the_fermi_level_by_site_eV": {"Te1": 573.31, "Te2": 572.92}, "binding_energy_shift_by_site_eV": {"Te1": 0.69, "Te2": 0.3}, "initial_state_part_by_site_eV": {"Te1": 0.23, "Te2": -0.25}, "screening_part_by_site_eV": {"Te1": 0.46, "Te2": 0.55}, "counted_from": "the Fermi level", "reference_counted_from": "the Fermi level"}, "structure": {"cell": {"a": 4.337, "b": 12.916, "c": 6.045}, "sites": [["Cu", "4d", 0, 0.3297, 0], ["Sn", "2a", 0, 0, 0.0269], ["Te", "2b", 0, 0.5, 0.2202], ["Te", "4d", 0, 0.1801, 0.2776]], "relaxed_in": "r²SCAN+rVV10", "starting_structure": "a calculated one from the Materials Project"}, "ground_state": {"method": "r²SCAN+rVV10", "program": "our DFT code", "energy_above_hull_meV_per_atom": 18, "magnetic_order": "none"}, "run_times": {"this_property": ["VASP, r²SCAN ground state with its core levels, 2 runs: 87 s (3 atoms, 3,757 k-points) and 1.9 min (6 atoms, 540 k-points) on 16 vCPUs (AMD EPYC).", "VASP, r²SCAN ΔSCF core-level binding energy from a ground state and a core-hole run, 3 runs: from 8.7 min (48 atoms, 3×3×3 k-mesh) to 10 min (54 atoms, 25 k-points) on 16 vCPUs (Intel Xeon), summing to 29 min.", "Together these used 8.6 vCPU-hours.", "Its runs, timed or not, include those on its reference."]}}